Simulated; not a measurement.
{"formula": "LaPd2Cu", "space_group": "Pnma", "property": "optical response and colour of a metal", "method": {"name": "r²SCAN", "program": "dft", "known_error": "In our tests on 21 metals, its reflectance near 633 nm missed the measured one by 4 percentage points in the median, but by 19 to 28 in copper, TiN and AuAl₂, and in an earlier test by 38 in VN."}, "notes": ["The spectrum is that of independent particles, without local fields or spin–orbit coupling. The free electrons' damping isn't calculated, but taken as 0.1 eV. The transitions between bands are smeared by 0.1 eV, and their lifetimes, which would smooth peaks and dips, are left out.", "A reflectance is a flat surface's at normal incidence, and the colour is that of its mirror reflection in daylight. They and ε are means over polarisations. The film is free-standing and has that mean ε, and the sunlight is AM1.5G. The sphere is far smaller than the wavelength, and a value for a range is a mean over photon energy.", "r²SCAN puts the filled d bands of Cu too high, so any transitions from them begin too low, in a true metal by some tenths of an eV. r²SCAN misplaces the f levels of La, so the transitions from or to them are unreliable.", "The lowest plasmon is taken as the first energy at which ε₁ rises through zero with an ε₂ under 2, or under 5 if that zero is sharp. The strongest peak of energy loss can lie far higher. Over 8 eV ε₁ often grazes zero, so the plasmon can be many eV wide, and another zero could have counted. Its energy hasn't been tested against measurement."], "structure": {"cell": {"a": 7.51, "b": 7.199, "c": 5.533}, "sites": [["La", "4c", 0.0335, 0.25, 0.1282], ["Pd", "8d", 0.1737, 0.0499, 0.599], ["Cu", "4c", 0.3838, 0.25, 0.8554]], "relaxed_in": "r²SCAN", "starting_structure": "a calculated one from the Alexandria database"}, "values": {"unscreened_plasma_energy_of_free_electrons_eV": 2.8, "least_unscreened_plasma_energy_over_polarisations_eV": 2.48, "polarisation_of_plasmon_and_onset": "along a", "lowest_plasmon_eV": 9.14, "interband_onset_eV": null, "reflectance_percent": {"450 nm": 50, "550 nm": 49, "633 nm": 49, "650 nm": 49}, "permittivity_at_633_nm": {"ε1": 3.9, "ε2": 19}, "interband_ε2": {"0.5 eV": 63, "0.75 eV": 37, "1 eV": 27, "1.25 eV": 24, "1.5 eV": 21, "2 eV": 18, "3 eV": 15, "5 eV": 8.2}, "colour_CIELAB": {"L*": 76, "a*": 0, "b*": -1, "C*": 1}, "sunlight_absorbed_by_an_opaque_piece_percent": 46, "daylight_through_a_10_nm_film_percent": 25, "width_of_hyperbolic_range_eV": 0.0, "absorption_of_a_small_sphere_in_water_um2_per_um3": {"400 to 700 nm": 14, "700 to 1350 nm": 5.9}, "mean_interband_ε2_from_800_to_2500_nm": 31}, "ground_state": {"method": "r²SCAN", "program": "dft", "energy_above_hull_meV_per_atom": 21, "magnetic_order": "none"}, "notes_on_the_results": {"notes": ["The free electrons' plasma energy is 2.80 eV (3.1 along a, 2.8 along b and 2.5 along c). The plasmon is given for light polarised along a, where the crystal conducts best. That polarisation's ε₁ first rises through zero at 1.00 eV, but with an ε₂ of 27 that is too damped to count as a plasmon. The lowest zero that is sharp, or has little loss, is the plasmon at 9.14 eV.", "For light polarised along a, the ε₂ of the transitions between bands is already over 1 at 0.3 eV, the lowest energy that is looked at, so no onset is given. A clear window, in which it stays under 1 just above the plasmon, is looked for only where the plasmon lies under 5 eV.", "At 633 nm, depending on the polarisation, it reflects 52% along a, 50% along b and 45% along c, a contrast of 7 points.", "The absorption of a small sphere of it in water has no strong, clear peak between 0.5 and 5 eV, but rises to 65 μm² per μm³ by 5 eV. The sphere's plasmon needs ε₁ near −3.5 and a small ε₂.", "From 2.29 eV to 4.04 eV, ε₁ is negative for one polarisation and positive for another, and that is the widest of several such stretches. But to count as hyperbolic it has to be larger in size than ε₂ in both, and no such range is 0.05 eV wide. Within that stretch it comes nearest at 3.08 eV, where ε is −1.4 + 14i along a, −2.9 + 15i along b and 2.8 + 15i along c."]}, "run_times": {"this_property": ["r²SCAN single point with independent-particle optics (16 atoms, 200 k-points, 100-point k-mesh for the optics, 309 bands, k·p interpolation between the k-points): 8.8 min on 4 vCPUs (Intel Xeon)."]}}